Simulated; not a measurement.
{"formula": "SnSe2", "space_group": "P6_3mc", "property": "electric field gradients and quadrupole couplings", "method": {"name": "r²SCAN+rVV10", "program": "dft", "known_error": "In our tests on 74 crystals, 83 quadrupole couplings of various elements lay typically 10% from the measured ones, and within 25% four times in five, though small ones can be far off."}, "notes": ["The gradients are for atoms at rest. Vzz is the tensor's principal value of largest size. A site's number counts its element's sites in the structure's order.", "Spin–orbit coupling is left out, which can move the gradients at and beside Sn. In our tests it moved some heavy elements' by next to nothing, and Bi's in Bi₂Se₃ by over half."], "caution": "The crystal's structure or ground state is in some doubt; see the notes after the results.", "structure": {"cell": {"a": 3.825, "c": 12.457}, "sites": [["Sn", "2b", "1/3", "2/3", 0], ["Se", "2a", 0, 0, 0.1267], ["Se", "2b", "1/3", "2/3", 0.3735]], "relaxed_in": "r²SCAN+rVV10", "starting_structure": "a calculated one from the Alexandria database"}, "values": {"sites": {"Sn": {"Vzz_1e21_V_per_m2": 0.017, "asymmetry": 0.0}, "Se1": {"Vzz_1e21_V_per_m2": -7.61, "asymmetry": 0.0, "Vzz_axis": "along c"}, "Se2": {"Vzz_1e21_V_per_m2": -7.33, "asymmetry": 0.0, "Vzz_axis": "along c"}}}, "ground_state": {"method": "r²SCAN+rVV10", "program": "dft", "energy_above_hull_meV_per_atom": 0, "magnetic_order": "none"}, "notes_on_the_results": {"notes": ["By Löwdin's projections, Se1's p orbital along the axis of Vzz holds 1.57 electrons, and the two across it 1.43 each on average; Se2's p orbital along the axis of Vzz holds 1.57 electrons, and the two across it 1.43 each on average. These counts move charge from anions to cations, so they compare only between sites with like neighbours, and to about 0.03 electron. In our tests an imbalance of under 0.2 electron followed the gradient poorly.", "The remaining notes are on the crystal's structure and ground state.", "At its size, the gap in r²SCAN+rVV10 is typically 20 to 40% too narrow, by our tests, and can be under half the real one."]}, "run_times": {"this_property": ["r²SCAN+rVV10 single point with electric field gradients (6 atoms, 300 k-points): 7 s on 4 vCPUs (AMD EPYC).", "r²SCAN+rVV10 single point (6 atoms, 300 k-points): 8 s on 4 vCPUs (AMD EPYC).", "Together these used 60 vCPU-seconds."]}}